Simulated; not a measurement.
{"formula": "CsSr(N3)3", "space_group": "C2/c", "property": "elastic stiffness", "method": {"name": "r²SCAN, from the stresses under strains of about 1% with the atoms relaxed, at 0 K", "program": "dft", "known_error": "In our tests of r²SCAN on semiconductors and insulators without moments, the bulk modulus was typically 6% from the measured one (167 crystals), and the shear modulus 4%, mostly too high (57)."}, "notes": ["The constants are the independent ones, in Voigt's notation, with x along a and y in the plane of a and b.", "The first three moduli are a polycrystal's, as Hill's means of Reuss's and Voigt's bounds, and they give the sound speeds and the Debye temperature. The hydrostatic bulk modulus is a single crystal's, in the limit of zero pressure. The minimum conductivity is Cahill's estimate of what vibrations alone would carry in the same solid fully disordered, at high temperature, and isn't the crystal's.", "An elastically stable crystal can still have unstable vibrations.", "The remaining notes are on the crystal's structure and ground state.", "r²SCAN makes azides too stable beside N₂. So an azide can seem stable though the real one would release energy by giving off N₂.", "The gap in r²SCAN is typically 20 to 30% too narrow, by our tests."], "values": {"bulk_modulus_GPa": 27.9, "shear_modulus_GPa": 15.9, "young_modulus_GPa": 40.1, "poisson_ratio": 0.26, "elastically_stable": true, "elastic_constants_GPa": {"C11": 38.2, "C12": 17.4, "C13": 14.6, "C22": 71.7, "C23": 21.1, "C33": 49.0, "C44": 16.8, "C55": 13.2, "C66": 17.6, "C15": -1.3, "C25": -9.0, "C35": -3.1, "C46": -3.9}, "density_g_per_cm3": 3.15, "hydrostatic_bulk_modulus_GPa": 26.3, "bulk_modulus_bounds_GPa": [26.3, 29.5], "shear_modulus_bounds_GPa": [15.2, 16.6], "universal_anisotropy_index": 0.57, "bulk_over_shear_modulus": 1.75, "young_moduli_along_x_y_z_GPa": [31.8, 54.6, 40.1], "linear_compressibilities_along_x_y_z_per_TPa": [18.6, 6.96, 12.5], "longitudinal_sound_speed_km_per_s": 3.95, "transverse_sound_speed_km_per_s": 2.25, "mean_sound_speed_km_per_s": 2.5, "debye_temperature_K": 291, "minimum_lattice_thermal_conductivity_W_per_m_K": 0.72}, "structure": {"cell": {"a": 9.162, "b": 10.19, "c": 9.04, "beta": 120.03}, "sites": [["Cs", "4e", 0, 0.2971, 0.25], ["Sr", "4e", 0, 0.7393, 0.25], ["N", "4a", 0, 0, 0], ["N", "8f", 0.0603, 0.1039, 0.5486], ["N", "8f", 0.1742, 0.4149, 0.6516], ["N", "8f", 0.1964, 0.4854, 0.102], ["N", "8f", 0.2181, 0.3842, 0.053]], "relaxed_in": "r²SCAN", "starting_structure": "a measured one from the Crystallography Open Database"}, "ground_state": {"method": "r²SCAN", "program": "dft", "energy_above_hull_meV_per_atom": 36, "magnetic_order": "none"}, "run_times": {"this_property": ["r²SCAN relaxation in a fixed cell for the elastic constants, 9 runs (22 atoms, 63 k-points): from 12 s (2 steps) to 35 s (7 steps) on 16 vCPUs (AMD EPYC), summing to 3.1 min."]}}